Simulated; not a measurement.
{"formula": "AlTi4Se8", "space_group": "F-43m", "property": "magnetic ground state among collinear orders", "method": {"name": "r²SCAN", "program": "dft", "known_error": "On metals with no moment on V to Ni or in an f shell in our tests, it told rightly whether a magnet has a net moment or is an antiferromagnet in 4 of 7, gave moments to 7 of 18 that have no magnetic order, and made weak magnets' moments several times too large. Its competing phases and elements may have used any of our builds. Put on one zero, their energies agreed within 0.13 meV per atom in nine of ten, but about one magnetic run in fifty ended in another state."}, "notes": ["The moments are spins alone, and a site's is that within a sphere whose radius is about 0.4 of its atom's shortest bond.", "A label such as Se2 counts that element's sites, in the structure's order.", "r²SCAN can give a metal moments that are too large, or that the real one lacks, and can choose the wrong order."], "caution": "Some of these results are doubtful; see the notes after them.", "values": {"magnetic_order": "antiferromagnetic", "kind_of_order_is_decided_in_this_method": true, "net_moment_μB_per_formula_unit": 0.0, "site_moments_μB": {"Ti": [0.57, -0.57], "Se2": [0.03, -0.03]}, "list_of_orders": [{"order": "the ground state's order (spins opposed in none of the Ti–Ti pairs at 3.28 Å, 2/3 at 4.14 Å and 2/3 at 6.44 Å)", "energy_meV_per_magnetic_atom": -9.4}, {"order": "parallel spins", "energy_meV_per_magnetic_atom": 0}, {"order": "parallel spins (0.2 to 0.6 μB on Ti)", "energy_meV_per_magnetic_atom": 26}, {"order": "spins opposed in 2/3 of the Ti–Ti pairs at 3.28 Å, 2/3 at 4.14 Å and 1/3 at 6.44 Å (0.4 μB on Ti)", "energy_meV_per_magnetic_atom": 31}]}, "structure": {"cell": {"a": 10.492}, "sites": [["Al", "4a", 0, 0, 0], ["Ti", "16e", 0.3895, 0.3895, 0.3895], ["Se", "16e", 0.1326, 0.1326, 0.1326], ["Se", "16e", 0.6266, 0.6266, 0.6266]], "relaxed_in": "r²SCAN", "starting_structure": "a calculated one, made by putting other elements into a structure from the Materials Project or the Crystallography Open Database and relaxing it with the learned potential PET-OMat"}, "ground_state": {"method": "r²SCAN", "program": "dft", "energy_above_hull_meV_per_atom": 0}, "notes_on_the_results": {"notes": ["By their coarse meshes of k-points, the list's energies can be several meV off.", "Spins are parallel out to 3.28 Å, and opposed in 2/3 of the Ti–Ti pairs at 4.14 Å. The spins form (100) layers 2.3 to 2.9 Å apart, two up and two down.", "This is the lowest state found from seven collinear starts. The list's distances and energies, per Ti, are from rougher runs with fewer k-points, on the structure relaxed from parallel spins. With the full k-points, and relaxed only where that promised a gain, this state lies 9.1 meV per Ti below parallel spins. Relaxing this order promised next to no gain, so its structure is the one to which the parallel start relaxed. The list leaves out further states, from +34 up.", "The ground state's bands, in r²SCAN, touch or overlap only slightly, and that functional can close a real gap."]}}